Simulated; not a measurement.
{"formula": "Ce3N4", "space_group": "R-3m", "property": "electric field gradients and quadrupole couplings", "method": {"name": "r²SCAN", "program": "dft", "known_error": "In our tests on 74 crystals, 83 quadrupole couplings of various elements lay typically 10% from the measured ones, and within 25% four times in five, though small ones can be far off."}, "notes": ["The gradients are for atoms at rest. Vzz is the tensor's principal value of largest size. A coupling is the size of eQVzz/h, for the isotope's tabulated quadrupole moment Q (Stone, IAEA, INDC(NDS)-0833, 2021). A site's number counts its element's sites in the structure's order.", "Spin–orbit coupling is left out, which can move the gradients at and beside Ce. In our tests it moved some heavy elements' by next to nothing, and Bi's in Bi₂Se₃ by over half.", "The remaining notes are on the crystal's structure and ground state.", "The gap in r²SCAN is typically 20 to 30% too narrow, by our tests."], "structure": {"cell": {"a": 3.749, "c": 26.481}, "sites": [["Ce", "3a", 0, 0, 0], ["Ce", "6c", 0, 0, 0.2225], ["N", "6c", 0, 0, 0.1319], ["N", "6c", 0, 0, 0.3772]], "relaxed_in": "r²SCAN", "starting_structure": "a calculated one, made by putting other elements into a structure from the Materials Project or the Crystallography Open Database and relaxing it with the learned potential PET-OMat"}, "values": {"sites": {"Ce1": {"Vzz_1e21_V_per_m2": 21.7, "asymmetry": 0.0}, "Ce2": {"Vzz_1e21_V_per_m2": 10.1, "asymmetry": 0.0}, "N1": {"Vzz_1e21_V_per_m2": 1.29, "asymmetry": 0.0, "Vzz_axis": "along c (towards a neighbouring Ce)", "isotope": "14N", "quadrupole_coupling_size_MHz": 0.637, "highest_NQR_line_MHz": 0.478}, "N2": {"Vzz_1e21_V_per_m2": 0.21, "asymmetry": 0.0, "Vzz_axis": "along c", "isotope": "14N", "quadrupole_coupling_size_MHz": 0.103, "highest_NQR_line_MHz": 0.077}}}, "ground_state": {"method": "r²SCAN", "program": "dft", "energy_above_hull_meV_per_atom": 0, "magnetic_order": "none"}, "notes_on_the_results": {"notes": ["By Löwdin's projections, N1's p orbital along the axis of Vzz holds 1.30 electrons, and the two across it 1.32 each on average; N2's p orbital along the axis of Vzz holds 1.34 electrons, and the two across it 1.34 each on average. These counts move charge from anions to cations, so they compare only between sites with like neighbours, and to about 0.03 electron. In our tests an imbalance of under 0.2 electron followed the gradient poorly."]}, "run_times": {"this_property": ["r²SCAN single point with electric field gradients (7 atoms, 432 k-points): 14 s on 4 vCPUs (AMD EPYC).", "r²SCAN single point (7 atoms, 432 k-points): 14 s on 4 vCPUs (AMD EPYC).", "Together these used 1.9 vCPU-minutes."]}}